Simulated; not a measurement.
{"formula": "Cs2Ni2RhS4", "space_group": "Fmmm", "property": "orbital make-up of the electronic states", "method": {"name": "r²SCAN+rVV10, with Löwdin's projections of the states", "program": "our DFT code", "known_error": "In our tests on 61 crystals, our DFT code and VASP agreed within 0.05 eV on a centre and 1 point on a share nine times in ten, but another choice of orbitals often changes a share by 10 to 60% of itself, and typically moves a centre by 0.1 eV, or by 0.3 for an early metal's d and 0.7 for a metal's p."}, "notes": ["Our DFT code projects the states on free atoms' orbitals, made orthogonal by Löwdin's method, and our own script averages over energy, so counts and shares are approximate.", "A shell's centre is the mean energy of the middle 80% of its filled states, over all its element's atoms, and its marks are the means around their 10% and 90% points. Its count includes its share of the bonds, so a formally empty shell has one too.", "Energies are from the Fermi level, and states are counted down to −12 eV, or −17 for Cs 5p and S 3p. A shell may have gaps between its marks, so its centre is a mean and needn't be a level. Weight in a distant band can pull a mark far out, and the centre too.", "Densities of states are of both spins, and are converged to about 5%, except beside narrow peaks and in dips. Those at the Fermi level are averaged over about 0.1 eV, so beside a steep edge they take in its tail.", "The empty d shell of Cs isn't projected on, though those of Ca, Sr and Ba are. So the other atoms' figures take in part of that weight, and can read up to about a fifth higher than they would beside one of those three.", "The rest of the states lies in shells that aren't named, such as most elements' outer s, or in no orbital, as between the atoms. Most metals' empty p shells aren't projected on, so their neighbours' counts and shares take in part of that weight.", "These states are calculated without spin–orbit coupling, which would split Cs 5p.", "The remaining notes are on the crystal's structure and ground state.", "r²SCAN+rVV10 can give a metal moments that are too large, or that the real one lacks, and can choose the wrong order."], "caution": "The crystal's structure or ground state is in some doubt; see the notes after the results.", "values": {"filled_shells": {"Cs 5p": {"electrons_per_atom": 6.0, "centre_eV": -9.24, "lower_mark_eV": -9.7, "upper_mark_eV": -8.5}, "Ni 3d": {"electrons_per_atom": 8.7, "centre_eV": -2.08, "lower_mark_eV": -4.6, "upper_mark_eV": -0.8}, "Rh 4d": {"electrons_per_atom": 8.0, "centre_eV": -2.61, "lower_mark_eV": -5.4, "upper_mark_eV": -1.0}, "S 3p": {"electrons_per_atom": 4.7, "centre_eV": -4.03, "lower_mark_eV": -6.1, "upper_mark_eV": -1.4}}, "states_at_the_fermi_level_per_eV_per_atom": 0.23, "mean_states_per_eV_per_atom_in_ranges_from_the_fermi_level": {"−1.5 to 0 eV": 0.73, "−0.3 to 0 eV": 0.17, "0 to 0.3 eV": 0.37, "0 to 1.5 eV": 0.37}, "shares_at_the_fermi_level_percent": {"Rh 4d": 49, "Ni 3d": 30, "S 3p": 17, "the rest": 4}, "states_at_the_fermi_level_per_eV_per_atom_of_its_element": {"Ni 3d": 0.31, "Rh 4d": 1.0, "S 3p": 0.089}}, "structure": {"cell": {"a": 5.903, "b": 10.196, "c": 14.353}, "sites": [["Cs", "8i", 0, 0, 0.3348], ["Ni", "8e", 0.25, 0.25, 0], ["Rh", "4a", 0, 0, 0], ["S", "16m", 0, 0.1774, 0.1022]], "relaxed_in": "r²SCAN+rVV10", "starting_structure": "a calculated one, made by putting other elements into a structure from the Materials Project or the Crystallography Open Database and relaxing it with the learned potential PET-OMat"}, "ground_state": {"method": "r²SCAN+rVV10", "program": "our DFT code", "energy_above_hull_meV_per_atom": 28, "magnetic_order": "ferromagnetic", "kind_of_order_is_decided_in_this_method": false}, "notes_on_the_results": {"notes": ["Within 1.5 eV of the Fermi level the density of states, per eV and atom and averaged over about 0.1 eV, is highest (2.63) at the lower end of that range. Unaveraged, it is under 0.002, as in a gap or a very light band, from about +0.28 to +0.67 eV.", "The remaining notes are on the crystal's structure and ground state.", "The magnetic order is undecided, since the lowest states are too close to rank with confidence.", "The ground state leaves out spin–orbit coupling, which is strong on Rh, and can change or remove the moments, and with them the order and any gap."]}, "run_times": {"this_property": ["Our DFT code, r²SCAN+rVV10 single point with density of states (9 atoms, 8×8×8 k-mesh, 14×14×14 k-mesh for the density of states, spin-polarised): 1.7 min on 16 vCPUs (Intel Xeon)."]}}